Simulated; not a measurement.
{"film": "NiSi2", "face": "NiSi₂(111)", "precursor": "Ni(CH2CHCH2)2", "co_reactants": ["Si2H6"], "about": "A calculated cycle of thermal atomic layer deposition (ALD), in growth on one face of the film itself, so it says nothing of nucleation on another material. Its values are calculated, and use a measurement only where they say so. The precursor and the process may never have been tried, and volatility wasn't calculated. * marks an adsorbed species, (g) a gas and (s) a solid. Formulas show which atoms are joined, and no multiple bonds.", "caveat": "In rev-vdW-DF2's tests of this slab with Cl, CO and an adatom, a finer k-mesh than the energies' moved an energy of adsorption by up to 0.02 eV (2.5%), a wider cell (where the site was the same) by 0.009 eV (1.1%), and more held layers by 0.01 eV (1.2%), where the percentages are of those energies' mean size.", "series": ["Thermal ALD on NiSi₂(111) with Si2H6, in which the metal's precursor changes", "Thermal ALD on NiSi₂(111) from Ni(CH2CHCH2)2, in which the co-reactant changes", "Thermal ALD from Ni(CH2CHCH2)2 and Si2H6, in which the film or its face changes"], "conditions": "Ni(CH2CHCH2)2 at 10 Pa for 2 s, then Si2H6 at 100 Pa for 10 s, each followed by 5 s in vacuum.", "method": {"slab": "The slab was cut from the crystal at rev-vdW-DF2's lattice (a = 5.437 Å), and is 10.9 Å thick, with its lowest 50% of atoms held and Si outermost. In rev-vdW-DF2 it had the lowest surface energy of 18 endings of 9 low-index faces that aren't polar, each in its smallest cell, at chemical potentials midway between those of the film's equilibria with its two neighbouring solids.", "dft": "Plane-wave PAW DFT in our DFT code. Each adsorbed fragment and each step was calculated alone on a slab about 11 to 14 Å wide. Learned potentials proposed poses and paths, and rev-vdW-DF2 gave the structures and the adsorbates' harmonic vibrations. r²SCAN+rVV10, optB88-vdW and RPBE are single points on those. optB88-vdW is close kin to rev-vdW-DF2, so their agreement shows little. RPBE has no dispersion, and can leave a molecule unbound on those structures, which acts as a false barrier to its landing, so its kinetics means little for bulky precursors.", "network": "The steps were listed by rule: the loss of each ligand, the scissions of small fragments, chosen transfers of H and of ligands, and the ways to volatile products. A step outside that list may be faster. A metal complex or silane that any of our cycles doses is taken only in the pose in which it lands, even where a step makes it on the face. Some have a form that is lower by 0.2 to about 2 eV, so such a step can be far too slow. A larger ligand breaks down only by the one or two routes that a rough search with the learned potential PET-MAD found easiest, and takes H in one order. That choice matters: for one Ru precursor, adding other cycles' carbon fragments cut the growth 7 to 600 times, and the precursor's own deposition thousands of times.", "rates": "Harmonic transition-state theory, on the adsorbates' own modes less a saddle's lowest, with those under 50 cm⁻¹ raised to that, and ideal gases with their full entropy. There's no tunnelling, and equivalent paths count once. Diffusion and a molecule's landing in its adsorbed state are assumed to have no barrier. An atom joins or leaves a solid, with no barrier, as a bare adatom. On a flat face a lone one usually lies well above the solid, so the last ligand may leave more easily at a real step or island. A metal atom can also do so with one of the face's O, as at a kink, and in a further run with one halogen. Either can give etching, which may or may not be real. Where DFT's layers of a compound film's own elements, or of Al or Zn, gather into islands, atoms also pass straight between those and the solids, which can speed etching as well as growth, though a step's values are a lone adatom's. Other atoms first have to leave theirs.", "simulation": "Our own mean-field rate equations, with 15 sites a nm² and nothing fitted to measurements, ran from the clean face for up to 100 cycles. Residues can go on building up for thousands, so even a growth that isn't marked as still changing may later fall, or stop. By-products never return, one with a metal, Si or B but no C or H leaves no faster than its vapour pressure in that functional allows (where it isn't also a reactant, and the calculated solids and 100 Pa of O2 can make it up; RPBE's is often many powers of ten above the others', and can give false etching), and the face keeps its structure. In a cycle, residues stay on top and block the face, and a solid that their chemical potentials favour is only noted. The precursor was also run by itself, on the steps that all its cycles on this face share, and once more with its metal's carbides, nitrides, oxides and phosphides free to grow and one atomic layer of the film within reach. Any carbon of its own can also become graphite, with no barrier, in a third such run, and in no other. In those three its own O, and its N except on a nitride, are crowded as its other fragments are. No other solid has a surface of its own, so the model can miss the growth of an oxide that ends a real window. The cycles ended sooner only where they repeated exactly, or were very slow to integrate. Any others are marked as still changing if their deposit varied by over 5% plus 0.005 atoms a nm² in the last 30, unless they swing. A swing's mean can depend on the time steps. The metal and each calculated compound of the film's two elements can grow, with no barrier to nucleation or to mixing, though a bare metal atom reaches a compound only through its pure solid, and one atomic layer of the earlier film can react in each cycle, or in the whole of a reactant's run by itself. Many windows rest on that depth. Si or B that nothing takes up stays adsorbed, so its dose limits itself by assumption. Bare foreign adatoms that are under 1e-20 a site name no solid, unless the face also holds islands of them, or bare carbon chains.", "crowding": "A fragment's binding weakens as in DFT's layers of it, or of one with the same two or more atoms other than H, and steeply beyond the densest, which a small cell can make too sharp for a large ligand. Any other, and NH3, is raised by the layer's spreading pressure times its van der Waals footprint, and if it's volatile by at most its binding. Any attraction in DFT's layers is left out, unless single atoms gather into islands. A gas with a calculated vapour pressure counts as volatile above 1e-4 Pa, a sharp switch that can itself start or stop the growth. Only this cycle's own layers lend their curves, so another cycle on this face may crowd the same fragment differently. A molecule that may lie on top of the layer takes almost no room, so one that evaporates slowly can pile up past a layer. A metal complex's saddle is raised as its reactants are, and any other by the mean of its two sides. There are no hydrogen bonds between unlike species, so NH3 and H2O are hindered too much. In 5678 of our rev-vdW-DF2 calculations of a fragment or a saddle in a layer of another, made after this rule was chosen, the mean rise was 0.52 eV, and 0.80 eV by this rule, whose mean error was 0.50 eV (77% of the rises' mean size). 40% of those layers were of O, CO, Cl or F, and 75% on pure metals. A full layer can jam, since a step's products need their whole size in it, which can give a false lack of growth. Growth can be very sensitive to those sizes: making one residue 7% smaller cut one cycle's a hundredfold, and giving fragments that differ only in H their own sizes, in place of one, moved some onsets by over 200 K, in several functionals alike. The model also assumes that H crowds only H, that bare metal atoms crowd only each other, that a co-reactant's own O, N, halogen, Si, B, Al or Zn species crowd only each other (but for O beside a halide or oxide precursor), and that all the rest crowd each other. In DFT's layers those groups do crowd each other. The assumption stands in for a real layer's defects and for reactions on top of it, so the groups' amounts can add up to more than a real face holds. One further run has a single group. Where a layer was calculated in two cells, and its lone fragment binds more strongly in the wider one than in the narrower, that gain is left out, as is any smaller repulsion."}, "checks_against_measurements": ["This model missed our pass mark against published processes (70% of each outcome right, and temperatures within 50 K, better than guessing their median and 75% in order). So did an earlier version, whose cases guided its changes. It ran at its own doses, on flat faces, and is fitted to no case, but wasn't built blind to any. Growth counted, self-limited or not, at any temperature that the paper tried, unless one foreign solid stayed favoured. The figures are rev-vdW-DF2's. Its new cases are too few for a pass. Of 6 processes that grew the metal, it grew it in 3, but all of those are just old cases with one more dose. In 6 that grew an oxide or a nitride, it grew no metal, but nothing else either. For 7 precursors, its temperatures of decomposition were a mean 219 K from the published ones (42% of the absolute temperature; +162 K with its sign), or 120 K (23%; +40 K) if their carbon can become graphite, against 85 K for guessing their median. Many of the published ones are only upper bounds, and one is disputed. On the old cases, which are no test of the changes, it grew the metal in 19 of the 24 that did (RPBE in 4, and rev-vdW-DF2 in 2 if every adsorbate crowds every other), and wrongly in 3 of the 11 that didn't. It was off by 78 K (16%; +58 K) in 18 lowest reported temperatures of growth, against 47 K for guessing, and by 267 K (50%; +255 K) in 8 of decomposition, or 126 K (24%; +37 K) with graphite, against 86 K. Temperatures outside 50 to 650 °C count as those ends, and without graphite 9 of the 15 precursors didn't decompose below 650 °C. Most of the processes that grew the metal burn the ligands of Ru, Rh or Ir, and none confirms the model's growth from a chloride, or of a silicide or an aluminide.", "Against the tabulated enthalpies of 26 whole reactions of 12 precursors (halides, carbonyls and RuO₄), for each molecule of precursor, the mean absolute error was 1.57 eV (47% of the mean size) in rev-vdW-DF2, 1.59 (47%) in r²SCAN+rVV10, 1.94 (57%) in optB88-vdW and 1.76 (52%) in RPBE. Every one was too far uphill in every method, so the methods' spread doesn't show this error. VASP repeated three of them in all but RPBE, and was a further 0.05 to 0.36 eV uphill (2% to 13% of the error). In rev-vdW-DF2, 93 differences between them of over 0.3 eV (5.1 on average) were 15% off, and 95% had the right sign. So rev-vdW-DF2 missed our pass mark (0.5 eV and 15%). For 3 that burn two precursors' ligands, the mean absolute error was 5.53 eV (8.9% of the mean size) in rev-vdW-DF2, 4.46 (7.1%) in r²SCAN+rVV10, 5.67 (9.1%) in optB88-vdW and 4.88 (7.8%) in RPBE. So rev-vdW-DF2 missed our pass mark (the same).", "Against 15 barriers of small molecules on Ru, Rh, Ir and NiAl, derived from measurements (three are those of functionals that match molecular beams, one of them RPBE), the mean absolute error was 0.41 eV (46% of the mean size) in rev-vdW-DF2, 0.50 (55%) in r²SCAN+rVV10, 0.35 (39%) in optB88-vdW and 0.16 (18%) in RPBE. On average rev-vdW-DF2 put the 7 from the gas 0.56 eV (77%) too low, the 5 splittings on the surface 0.29 eV (31%) too low and the 3 recombinations 0.28 eV (22%) too high. In rev-vdW-DF2, 29 differences between them of over 0.2 eV (0.87 on average) were 58% off, and 86% had the right sign. So rev-vdW-DF2 missed our pass mark (0.2 eV and 25%, with differences under 50% off and 85% right in sign). RPBE met it. Trends between faces are barely tested. No measured case had a halogen, a precursor or a large ligand, or was on Mo or a silicide.", "Against 9 binding energies of H, O and small molecules on Ru, Rh and Ir, derived from measurements, the mean absolute error was 0.33 eV (29% of the mean size) in rev-vdW-DF2, 0.49 (43%) in r²SCAN+rVV10, 0.33 (29%) in optB88-vdW and 0.29 (25%) in RPBE. In rev-vdW-DF2, all of them were too strong. RPBE's error is mostly that of NH₃ and two alkanes, which it binds too weakly or not at all. In rev-vdW-DF2, 7 differences between them of over 0.2 eV (0.61 on average) were 25% off, and 100% had the right sign. So rev-vdW-DF2 missed our pass mark (0.2 eV and 25%, with differences under 50% off and 85% right in sign). Trends between faces are barely tested. No measured case had a halogen, a precursor or a large ligand, or was on Mo or a compound."], "this_network": {"fragments": 42, "steps": {"with a saddle": 59, "with no saddle on their lowest proposed path": 3}, "layers": 11}, "how_steps_are_given": "Each functional's list is the reaction energy and the barrier (electronic, in eV), and log10 of the rate constant per second at 200, 300 and 400 °C. All are for the bare face, and count from reactants that lie apart, so crowding changes them. A rate is the constant times each reactant's coverage, and a landing's is for one site at its dose's pressure. The bonds and the prefactor are rev-vdW-DF2's, and the prefactor goes with the electronic barrier at 300 °C. The lists of fastest steps rank only scissions, chosen transfers and desorption, and not additions or most other reverse steps, which may be faster.", "cycle": {"simulation": "rev-vdW-DF2's at 175 °C", "outcome": "self-limited growth; a dose converts or removes nearly all of the main solid within reach, so the amounts may depend on that assumed depth", "its mean cycle's balance for each Ni atom, to two figures, without traces but with side reactions, which an endless supply of gas can make huge": "Ni(CH2CHCH2)2(g) + 0.95 Si2H6(g) → 0.9 NiSi2(s) + 0.1 NiSi(s) + 1.1 CH3CHCH2(g) + 0.85 CH2CCH2(g) + 2.7 H2(g)", "route": "One closed route along that cycle's net flows, for one unit of NiSi2. Others run beside it, so its net reaction needn't be the balance.", "net": {"reaction": "Ni(CH2CHCH2)2(g) + Si2H6(g) → NiSi2(s) + CH3CHCH2(g) + CH2CCH2(g) + 3 H2(g)", "electronic energy, and free energy at 200, 300 and 400 °C with each gas at 1 bar, in eV": {"rev-vdW-DF2": [-1.32, -3.23, -3.59, -3.95], "r²SCAN+rVV10": [-1.26, -3.16, -3.52, -3.89], "optB88-vdW": [-1.07, -2.97, -3.33, -3.7], "RPBE": [-0.95, -2.86, -3.22, -3.58]}, "agreement": "The functionals agree on the sign at 300 °C, where they differ by up to 0.37 eV, or 11% of its mean size.", "by_other_methods": {"about": "Enthalpy at 298 K, partly from measurement. The gases and the solid's free atoms are in each method, in Gaussians, with rev-vdW-DF2's vibrations. The atoms condense by their elements' measured enthalpies of sublimation (CRC Handbook, 2000), and a compound forms from its elements in rev-vdW-DF2. It has no spin–orbit coupling, whose lowering of a heavy atom would put deposition further downhill. No rate or simulation uses it. Against the tabulated enthalpies of 12 reductions of gaseous halides and oxides by H₂, the mean absolute error was 0.46 eV (20% of the mean size) in ωB97M-V, 0.55 (23%) in ωB97M(2) and 0.35 (15%) in CCSD(T). So ωB97M-V missed our pass mark (0.5 eV and 15%). On the 26 reactions by which the slabs' methods were checked, the mean absolute error was 0.72 eV (21% of the mean size) in ωB97M-V, 0.85 (25%) in ωB97M(2) and 0.32 (9.4%) in CCSD(T). On the 3 that burn ligands, the mean absolute error was 1.68 eV (2.7% of the mean size) in ωB97M-V, 1.68 (2.7%) in ωB97M(2) and 0.32 (2.1%) in CCSD(T) (on the 1 that gave a value). No scored case had Rh or Ir. The double hybrid ωB97M(2) can break down on Ni and Co complexes: it gives 4.0 eV for Ni(CO)4 → Ni + 4 CO, over twice CCSD(T)'s 1.9. No scored case had Co.", "enthalpy_at_25_°C_eV": {"CCSD(T)": -1.4, "ωB97M-V": -2.07, "ωB97M(2)": -0.3}}}, "doses": [{"dose": "Ni(CH2CHCH2)2", "sum": "1/3 NiSi2(s) + Ni(CH2CHCH2)2(g) → 2/3 Ni2Si(s) + CH3CHCH2(g) + CH2CCH2(g)", "steps": [{"step": "Ni(CH2CHCH2)2(g) → Ni(CH2CHCH2)2*", "rev-vdW-DF2": [-2.9, 0.0, 3.8, 3.8, 3.8], "r²SCAN+rVV10": [-3.17, 0.0, 3.8, 3.8, 3.8], "optB88-vdW": [-2.99, 0.0, 3.8, 3.8, 3.8], "RPBE": [-1.52, 0.0, 3.8, 3.8, 3.8]}, {"step": "Ni(CH2CHCH2)2* → Ni(CH2CHCH2)* + CH2CHCH2*", "rev-vdW-DF2": [-0.58, 0.17, 11.3, 11.7, 11.9], "r²SCAN+rVV10": [-0.65, 0.15, 11.5, 11.8, 12.1], "optB88-vdW": [-0.49, 0.15, 11.5, 11.8, 12.0], "RPBE": [-0.61, 0.08, 12.3, 12.5, 12.6], "bonds_at_the_saddle": "Ni–C 2.82 Å", "log10_prefactor": 13.1}, {"step": "Ni(CH2CHCH2)* → Ni* + CH2CHCH2*", "rev-vdW-DF2": [0.27, 0.88, 3.4, 5.0, 6.1], "r²SCAN+rVV10": [0.3, 0.98, 2.3, 4.1, 5.4], "optB88-vdW": [0.24, 0.82, 4.0, 5.5, 6.5], "RPBE": [0.3, 0.82, 4.0, 5.5, 6.5], "bonds_at_the_saddle": "Ni–C 2.02 Å", "log10_prefactor": 12.7}, {"step": "CH2CHCH2* → CH2CCH2* + H*", "rev-vdW-DF2": [0.18, 1.29, 1.3, 3.5, 5.0], "r²SCAN+rVV10": [0.05, 1.21, 2.2, 4.2, 5.6], "optB88-vdW": [0.23, 1.4, 0.1, 2.5, 4.2], "RPBE": [0.29, 1.42, 0.0, 2.4, 4.1], "bonds_at_the_saddle": "C–H 1.73 Å", "log10_prefactor": 14.8}, {"step": "CH2CHCH2* + H* → CH3CHCH2*", "rev-vdW-DF2": [-0.15, 0.72, 6.9, 8.2, 9.1], "r²SCAN+rVV10": [-0.06, 0.79, 6.1, 7.6, 8.6], "optB88-vdW": [-0.13, 0.76, 6.4, 7.8, 8.8], "RPBE": [-0.24, 0.59, 8.2, 9.3, 10.0], "bonds_at_the_saddle": "C–H 1.38 Å", "log10_prefactor": 14.5}, {"step": "CH3CHCH2* → CH3CHCH2(g)", "rev-vdW-DF2": [1.07, 1.07, 7.2, 9.0, 10.3], "r²SCAN+rVV10": [1.23, 1.23, 5.4, 7.6, 9.1], "optB88-vdW": [1.1, 1.1, 6.8, 8.7, 10.1], "RPBE": [0.33, 0.33, 13.0, 13.1, 13.1], "log10_prefactor": 18.4}, {"step": "CH2CCH2* → CH2CCH2(g)", "rev-vdW-DF2": [2.04, 2.04, -2.7, 0.9, 3.5], "r²SCAN+rVV10": [2.32, 2.32, -5.7, -1.5, 1.4], "optB88-vdW": [1.99, 1.99, -2.1, 1.4, 3.9], "RPBE": [1.17, 1.17, 6.5, 8.6, 10.0], "log10_prefactor": 18.9}, {"step": "Ni* → Ni(s)", "reaction_energy_eV": {"rev-vdW-DF2": 0.28, "r²SCAN+rVV10": 0.28, "optB88-vdW": 0.23, "RPBE": 0.4}}, {"step": "2/3 NiSi2(s) → 1/3 Ni2Si(s) + Si*", "times": "2", "reaction_energy_eV": {"rev-vdW-DF2": 0.22, "r²SCAN+rVV10": 0.38, "optB88-vdW": 0.13, "RPBE": 0.14}}, {"step": "1/2 Ni(s) + Si* → 1/2 NiSi2(s)", "times": "2", "reaction_energy_eV": {"rev-vdW-DF2": -0.59, "r²SCAN+rVV10": -0.73, "optB88-vdW": -0.47, "RPBE": -0.49}}]}, {"dose": "Si2H6", "sum": "2/3 Ni2Si(s) + Si2H6(g) → 4/3 NiSi2(s) + 3 H2(g)", "steps": [{"step": "Si2H6(g) → Si2H6*", "rev-vdW-DF2": [-0.36, 0.0, 5.0, 5.0, 4.9], "r²SCAN+rVV10": [-0.35, 0.0, 5.0, 5.0, 4.9], "optB88-vdW": [-0.44, 0.0, 5.0, 5.0, 4.9], "RPBE": [0.2, 0.2, 0.2, 0.8, 1.3]}, {"step": "Si2H6* → SiH3SiH2* + H*", "rev-vdW-DF2": [-0.76, 0.55, 7.0, 7.9, 8.5], "r²SCAN+rVV10": [-0.98, 0.57, 6.8, 7.7, 8.4], "optB88-vdW": [-0.74, 0.6, 6.5, 7.5, 8.1], "RPBE": [-0.68, 0.67, 5.7, 6.8, 7.6], "bonds_at_the_saddle": "Si–H 1.73 Å", "log10_prefactor": 12.7}, {"step": "SiH3SiH2* → SiH2* + SiH3*", "rev-vdW-DF2": [-0.25, 0.66, 5.1, 6.3, 7.1], "r²SCAN+rVV10": [-0.34, 0.72, 4.4, 5.7, 6.6], "optB88-vdW": [-0.17, 0.77, 3.9, 5.3, 6.3], "RPBE": [-0.1, 0.81, 3.5, 4.9, 6.0], "bonds_at_the_saddle": "Si–Si 2.53 Å", "log10_prefactor": 12.1}, {"step": "SiH3* → SiH2* + H*", "rev-vdW-DF2": [0.04, 0.74, 4.7, 6.0, 6.9], "r²SCAN+rVV10": [-0.04, 0.82, 3.8, 5.2, 6.3], "optB88-vdW": [0.12, 0.84, 3.6, 5.1, 6.1], "RPBE": [0.11, 0.83, 3.7, 5.1, 6.2], "bonds_at_the_saddle": "Si–H 1.59 Å", "log10_prefactor": 12.5}, {"step": "SiH2* → SiH* + H*", "times": "2", "rev-vdW-DF2": [-0.1, 0.39, 9.5, 10.1, 10.5], "r²SCAN+rVV10": [-0.14, 0.42, 9.1, 9.8, 10.3], "optB88-vdW": [-0.12, 0.42, 9.2, 9.9, 10.3], "RPBE": [-0.13, 0.37, 9.7, 10.3, 10.7], "bonds_at_the_saddle": "Si–H 1.98 Å", "log10_prefactor": 13.5}, {"step": "SiH* → Si* + H*", "times": "2", "note": "Its lowest proposed path only rose, with no saddle, so the barrier is a lower bound for that path.", "rev-vdW-DF2": [-0.28, 0.14, 11.8, 12.0, 12.2], "r²SCAN+rVV10": [-0.3, 0.19, 11.3, 11.6, 11.8], "optB88-vdW": [-0.32, 0.14, 11.8, 12.0, 12.2], "RPBE": [-0.33, 0.14, 11.8, 12.0, 12.1], "log10_prefactor": 13.2}, {"step": "1/3 Ni2Si(s) + Si* → 2/3 NiSi2(s)", "times": "2", "reaction_energy_eV": {"rev-vdW-DF2": -0.22, "r²SCAN+rVV10": -0.38, "optB88-vdW": -0.13, "RPBE": -0.14}}, {"step": "2 H* → H2*", "times": "3", "rev-vdW-DF2": [0.52, 1.32, 0.0, 2.3, 3.9], "r²SCAN+rVV10": [0.79, 1.58, -2.8, 0.0, 1.9], "optB88-vdW": [0.54, 1.36, -0.5, 1.9, 3.5], "RPBE": [0.45, 1.36, -0.5, 1.9, 3.5], "bonds_at_the_saddle": "H–H 1.08 Å", "log10_prefactor": 13.9}, {"step": "H2* → H2(g)", "times": "3", "rev-vdW-DF2": [0.05, 0.05, 11.3, 11.2, 11.1], "r²SCAN+rVV10": [0.04, 0.04, 11.4, 11.3, 11.2], "optB88-vdW": [0.06, 0.06, 11.1, 11.1, 11.0], "RPBE": [-0.02, 0.0, 12.0, 11.8, 11.6], "log10_prefactor": 11.6}]}]}, "competing_reactions": {"fastest_steps_of_each_reactant_and_ligand": {"Ni(CH2CHCH2)2*": [{"step": "Ni(CH2CHCH2)2* → Ni(CH2CHCH2)* + CH2CHCH2*", "values": "as above"}, {"step": "Ni(CH2CHCH2)2* + H* → Ni(CH2CHCH2)* + CH3CHCH2*", "note": "Its top is the highest of several saddles.", "rev-vdW-DF2": [-0.73, 0.65, 6.2, 7.5, 8.5], "r²SCAN+rVV10": [-0.71, 0.81, 4.5, 6.2, 7.3], "optB88-vdW": [-0.62, 0.68, 5.9, 7.3, 8.3], "RPBE": [-0.85, 0.54, 7.4, 8.5, 9.3], "bonds_at_the_saddle": "Ni–C 2.75 Å, C–H 1.10 Å", "log10_prefactor": 13.3}, {"step": "Ni(CH2CHCH2)2* → Ni(CH2CHCH2)(CH2CHCH)* + H*", "rev-vdW-DF2": [0.16, 1.34, 0.5, 2.6, 4.2], "r²SCAN+rVV10": [-0.01, 1.38, 0.0, 2.3, 3.9], "optB88-vdW": [0.17, 1.38, 0.1, 2.3, 3.9], "RPBE": [0.18, 1.41, -0.3, 2.0, 3.7], "bonds_at_the_saddle": "C–H 1.62 Å", "log10_prefactor": 14.5}, {"step": "Ni(CH2CHCH2)2* → Ni(CH2CHCH2)2(g)", "rev-vdW-DF2": [2.9, 2.9, -12.0, -6.8, -3.1], "r²SCAN+rVV10": [3.17, 3.17, -14.9, -9.2, -5.2], "optB88-vdW": [2.99, 2.99, -12.9, -7.6, -3.8], "RPBE": [1.52, 1.52, 2.7, 5.3, 7.2], "log10_prefactor": 18.7}], "Si2H6*": [{"step": "Si2H6* → Si2H6(g)", "rev-vdW-DF2": [0.36, 0.36, 11.8, 12.3, 12.6], "r²SCAN+rVV10": [0.35, 0.35, 11.9, 12.4, 12.7], "optB88-vdW": [0.44, 0.44, 11.0, 11.6, 12.0], "RPBE": [-0.2, 0.0, 13.0, 13.1, 13.1], "log10_prefactor": 15.5}, {"step": "Si2H6* → SiH3SiH2* + H*", "values": "as above"}, {"step": "Si2H6* → 2 SiH3*", "rev-vdW-DF2": [-1.05, 0.83, 3.4, 4.8, 5.9], "r²SCAN+rVV10": [-1.28, 0.86, 3.0, 4.6, 5.6], "optB88-vdW": [-1.03, 0.92, 2.3, 4.0, 5.2], "RPBE": [-0.9, 1.07, 0.8, 2.7, 4.1], "bonds_at_the_saddle": "Si–Si 2.61 Å", "log10_prefactor": 12.1}], "CH2CHCH2*": [{"step": "CH2CHCH2* → CH2CCH2* + H*", "values": "as above"}, {"step": "CH2CHCH2* → CH2CHCH* + H*", "rev-vdW-DF2": [0.25, 1.54, -0.6, 2.0, 3.8], "r²SCAN+rVV10": [0.1, 1.57, -0.9, 1.8, 3.6], "optB88-vdW": [0.21, 1.61, -1.3, 1.4, 3.4], "RPBE": [0.17, 1.52, -0.4, 2.2, 4.0], "bonds_at_the_saddle": "C–H 1.41 Å", "log10_prefactor": 15.5}, {"step": "CH2CHCH2* → CH2CH* + CH2*", "rev-vdW-DF2": [0.81, 1.84, -5.0, -1.7, 0.7], "r²SCAN+rVV10": [0.8, 1.83, -4.9, -1.6, 0.8], "optB88-vdW": [0.77, 1.86, -5.1, -1.8, 0.6], "RPBE": [0.71, 1.95, -6.0, -2.5, 0.0], "bonds_at_the_saddle": "C–C 2.54 Å", "log10_prefactor": 14.6}]}, "the_precursor_alone": {"about": "One dose and purge of the precursor on the clean face at 400 °C, in rev-vdW-DF2's simulation.", "gases_given_off_less_taken_up_per_nm2": {"CH2CCH2(g)": 820, "Ni(CH2CHCH2)2(g)": -820, "CH3CHCH2(g)": 820, "H2(g)": 0.18, "C2H2(g)": 0.05, "CH3(g)": 0.023, "C2H4(g)": 0.011}, "left_on_each_nm2": {"Ni*": 16}, "one_of_its_routes": "Ni(CH2CHCH2)2(g) → Ni(s) + CH3CHCH2(g) + CH2CCH2(g)", "steps": [{"step": "Ni(CH2CHCH2)2(g) → Ni(CH2CHCH2)2*", "values": "as above"}, {"step": "Ni(CH2CHCH2)2* → Ni(CH2CHCH2)* + CH2CHCH2*", "values": "as above"}, {"step": "Ni(CH2CHCH2)* → Ni(CH2CCH2)* + H*", "rev-vdW-DF2": [0.79, 1.73, -3.0, -0.1, 2.0], "r²SCAN+rVV10": [0.78, 1.83, -4.1, -1.0, 1.3], "optB88-vdW": [0.77, 1.74, -3.1, -0.1, 2.0], "RPBE": [0.88, 1.71, -2.7, 0.2, 2.2], "bonds_at_the_saddle": "C–H 2.04 Å", "log10_prefactor": 15.2}, {"step": "Ni(CH2CCH2)* → Ni* + CH2CCH2*", "rev-vdW-DF2": [-0.34, 0.27, 9.9, 10.4, 10.8], "r²SCAN+rVV10": [-0.42, 0.31, 9.5, 10.1, 10.5], "optB88-vdW": [-0.3, 0.21, 10.6, 11.0, 11.3], "RPBE": [-0.29, 0.14, 11.4, 11.6, 11.8], "bonds_at_the_saddle": "Ni–C 2.88 Å", "log10_prefactor": 12.8}, {"step": "CH2CHCH2* + H* → CH3CHCH2*", "values": "as above"}, {"step": "CH3CHCH2* → CH3CHCH2(g)", "values": "as above"}, {"step": "CH2CCH2* → CH2CCH2(g)", "values": "as above"}, {"step": "Ni* → Ni(s)", "values": "as above"}]}, "by_thermodynamics": {"about": "Each reactant's most favourable overall reaction by itself or with the film, whatever its rate, among the calculated solids and this network's gases, by rev-vdW-DF2's free energy at 300 °C.", "Ni(CH2CHCH2)2": {"reaction": "7 NiSi2(s) + Ni(CH2CHCH2)2(g) → 8 NiSi(s) + 6 SiC(s) + 5 H2(g)", "electronic energy, and free energy at 200, 300 and 400 °C with each gas at 1 bar, in eV": {"rev-vdW-DF2": [-5.51, -8.08, -8.41, -8.75], "r²SCAN+rVV10": [-5.16, -7.73, -8.06, -8.4], "optB88-vdW": [-6.1, -8.66, -8.99, -9.33], "RPBE": [-2.98, -5.55, -5.88, -6.22]}, "agreement": "The functionals agree on the sign at 300 °C, where they differ by up to 3.11 eV, or 40% of its mean size."}, "Si2H6": {"reaction": "Si2H6(g) → 2 Si(s) + 3 H2(g)", "electronic energy, and free energy at 200, 300 and 400 °C with each gas at 1 bar, in eV": {"rev-vdW-DF2": [-0.58, -1.56, -1.74, -1.92], "r²SCAN+rVV10": [-0.48, -1.46, -1.64, -1.82], "optB88-vdW": [-0.52, -1.49, -1.67, -1.86], "RPBE": [-0.12, -1.1, -1.28, -1.46]}, "agreement": "The functionals agree on the sign at 300 °C, where they differ by up to 0.46 eV, or 29% of its mean size."}}, "decomposition_in_the_gas": {"method": "Single points in Gaussian bases in our DFT code, on PBE0-D3(BJ) structures, for the single steps that a search with the learned potential OrbMol-v2 found likeliest. Saddles have transition-state theory's rates, and bonds that break without one a ceiling, from rejoining at every collision. The rates are for 10 Pa of the vapour in 100 Pa of N2, and are forward ones alone, so less is lost where the products rejoin. Surfaces, chains and routes of several steps aren't counted, and can be far faster. Against 5 measured rates of silanes' and aluminium alkyls' eliminations at high pressure, the rates were off by a mean factor of 18.1 in ωB97M-V, 19.8 in PBE0-D3(BJ) and 86.0 in r²SCAN-D4. As free-energy barriers, in ωB97M-V, 8 differences between them of over 0.2 eV (0.68 on average) were 29% off, and 100% had the right sign. So ωB97M-V missed our pass mark (tenfold, with differences under 50% off and 85% right in sign). No transition metal's rate was checked, nor the slowing at low pressure. These rates aren't in the simulation.", "Ni(CH2CHCH2)2": {"fastest_at_400_°C": "Ni(CH2CHCH2)2 → Ni + CH2CHCH2CH2CHCH2", "doubts": ["Some of these results are doubtful; see the notes after them."], "log10 of a ceiling on the calculated channels' forward rate per second at 200, 300 and 400 °C": {"ωB97M-V": [-9.1, -4.5, -1.2], "PBE0-D3(BJ)": [-11.0, -6.0, -2.5], "r²SCAN-D4": [-18.6, -11.8, -7.0], "ωB97M(2)": [-25.7, -17.7, -12.1], "CCSD(T)": [-18.4, -12.1, -7.7]}, "notes_on_the_results": {"doubts": ["The fastest channel, Ni(CH2CHCH2)2 → Ni + CH2CHCH2CH2CHCH2, needs a change of spin, so its real rate may be lower by many powers of ten.", "ωB97M-V's energy of Ni(CH2CHCH2)2 → Ni + CH2CHCH2CH2CHCH2 is 84 kJ/mol below CCSD(T)'s 334 (both electronic), so the main value is unsure.", "The energy of Ni(CH2CHCH2)2 → Ni + CH2CHCH2CH2CHCH2 by ωB97M(2) lies 66 kJ/mol outside the other functionals' 250 to 357 (all electronic). Either side may be wrong."]}}, "Si2H6": {"fastest_at_400_°C": "Si2H6 → SiH4 + SiH2", "doubts": ["Some of these results are doubtful; see the notes after them."], "log10 of the calculated channels' forward rate per second at 200, 300 and 400 °C": {"ωB97M-V": [-7.6, -3.8, -1.2], "PBE0-D3(BJ)": [-9.8, -5.4, -2.5], "r²SCAN-D4": [-9.9, -5.5, -2.6], "ωB97M(2)": [-8.0, -4.1, -1.5], "CCSD(T)": [-8.0, -4.1, -1.5]}, "notes_on_the_results": {"doubts": ["This molecule is one of the check's. At 327 °C and high pressure, ωB97M-V's rate for single molecules is 25 times too fast."]}}}}, "simulated_growth": {"about": "Simulated every 25 °C. Growth is the metal's atoms a nm² in the last cycle, and counts from 0.15. It's unlimited, as in chemical vapour deposition, if it's over 30 or if a dose of the precursor by itself still deposits over a quarter as much after 200 to 1,900 s of it, on the shared steps, which lack any traps or routes that this cycle's add. That deposit may then still be changing, by tenfold or more. What one reactant deposits otherwise is named at about that share, and etching is a net loss of the metal. Such rates assume an endless supply of gas. Self-limited growth needn't be saturated, since the cycle may clear the residues that stop a reactant by itself. A window is where growth is self-limited, the metal's share of the deposit is within 9 at.% of the film's, the precursor doesn't go on depositing with its residues, and no foreign solid is named. One is named only if it's favoured at the end of every dose (in unlimited growth, of the precursor's), among the elements and the incomplete set of compounds, nearly all binary, that were calculated. The face also has to hold over one atom a nm² of each of its foreign elements, even if only in whole ligands, so a solid may be favoured within a window too. Of several, the one that gains most for each of its atoms is named, though another may be more stable. Where the cycles swing, and no solid passes that test in all of them, one that passes it in over half of them is named. All four functionals put every checked deposition from a halide, a carbonyl or RuO4 too far uphill, by about half of its enthalpy's mean size, so a lack of growth, or etching, may be false even where they agree.", "doubt": "Any metal from the precursor by itself grows at this compound face's rates, though it would soon cover the face, so such growth may be false. The precursor's carbon has no sink in the model's main runs, so any that stays shuts the face, and limits the growth by assumption. A lack of deposition by the precursor alone, or a window's upper end, is therefore no sign that it's stable. In the other limit, if its carbon can also become graphite with no barrier, which may be too easy, the precursor alone first goes on depositing at 250 °C in rev-vdW-DF2. Only bare C atoms and chains become graphite, so any other fragments can jam the face, and delay that by over 100 K. At 225 °C in RPBE, where no growth is given, Ni starts to deposit within 200 more cycles, though perhaps not as the pure film. A functional was run so long at one temperature at most, so growth may start late at others too. At 175 °C in rev-vdW-DF2; 275 °C in r²SCAN+rVV10 the cycles don't settle, but swing, and their mean is given. Such swings need the model's uniform layer, and may not be real. In rev-vdW-DF2 at 100 to 350 °C a dose converts or removes nearly all of the main solid in the one layer within reach, so with a deeper reach it might go on. Near or below the simulated amounts of Ni* and CH2CHCH2*, DFT's layers rebuild the face or react, so their saturation is unsure, and a real face may go on reacting.", "rev-vdW-DF2": {"outcomes": {"50 to 75 °C": "no growth of NiSi2", "100 to 125 °C": "self-limited growth, off the film's composition; a dose converts or removes nearly all of the main solid within reach, so the amounts may depend on that assumed depth", "150 to 175 °C": "self-limited growth; a dose converts or removes nearly all of the main solid within reach, so the amounts may depend on that assumed depth", "200 to 350 °C": "unlimited growth, with solid C favoured; a dose converts or removes nearly all of the main solid within reach, so the amounts may depend on that assumed depth", "375 °C": "unlimited growth, with solid C favoured", "400 to 650 °C": "unlimited growth, off the film's composition, with solid C favoured"}, "°C": [100, 150, 200, 250, 300, 350, 400], "Ni in a cycle": [8.4, 11, 33, 54, 75, 120, 820], "Si in a cycle": [8.5, 17, 67, 110, 150, 250, 1100], "Ni from the precursor alone, with no sink for its carbon": [0.013, 0.018, 0.018, 0.42, 8.0, 89, 800], "Ni from the precursor alone, if its residues can form solids, and its carbon graphite, with no barrier": [0.013, 0.018, 0.018, 0.42, 8.0, 89, 800], "still_changing_in_the_last_cycle": "75 °C", "where_the_layer_swings_from_cycle_to_cycle_so_that_the_last_ones'_mean_is_given": "175 °C", "C left in broken ligands by its first dose": [9.4, 0.98, 3.1, 1.8, 0.13, 0, 0], "at_75_°C_where_the_cycles_give_no_growth": {"left_on_each_nm2": {"SiCH2CHCH2*": 3.1, "Ni(CH2CHCH2)*": 2.7, "CH2CHCH2*": 1.4}, "most_limiting_step": "CH2CHCH2* → CH2CCH2* + H*, in the dose and purge of Si2H6. Its barrier on the bare face is 1.29 eV. Made ten times faster both ways, it raises the growth a few cycles later from 0.017 to 7.4, the most of 12 tried that pile up no residue. Over the last 20 of 200 more cycles the mean growth is 7.1 with that haste, and 0.056 without."}}, "r²SCAN+rVV10": {"outcomes": {"50 °C": "no growth of NiSi2", "75 to 100 °C": "self-limited growth, off the film's composition", "125 to 200 °C": "self-limited growth, off the film's composition; a dose converts or removes nearly all of the main solid within reach, so the amounts may depend on that assumed depth", "225 to 250 °C": "self-limited growth; a dose converts or removes nearly all of the main solid within reach, so the amounts may depend on that assumed depth", "275 to 400 °C": "unlimited growth, with solid C favoured; a dose converts or removes nearly all of the main solid within reach, so the amounts may depend on that assumed depth", "425 °C": "unlimited growth, with solid C favoured", "450 to 650 °C": "unlimited growth, off the film's composition, with solid C favoured"}, "°C": [100, 150, 200, 250, 300, 350, 400], "Ni in a cycle": [5.8, 8.8, 13, 28, 74, 120, 310], "Si in a cycle": [3.9, 5.9, 15, 55, 150, 240, 620], "Ni from the precursor alone, with no sink for its carbon": [0, 0.006, 0.017, 0.49, 5.0, 40, 250], "Ni from the precursor alone, if its residues can form solids, and its carbon graphite, with no barrier": [0, 0.006, 0.017, 0.49, 5.0, 40, 250], "still_changing_in_the_last_cycle": "50 °C", "earlier_cycles_that_did_grow_where_the_last_doesn't,_if_ten_or_more": {"50 °C": 13}, "where_the_layer_swings_from_cycle_to_cycle_so_that_the_last_ones'_mean_is_given": "275 °C", "C left in broken ligands by its first dose": [11, 9.3, 7.3, 0.61, 0.51, 0.8, 0.36], "at_50_°C_where_the_cycles_give_no_growth": {"left_on_each_nm2": {"SiCH2CHCH2*": 3.1, "Ni(CH2CHCH2)*": 2.3, "CH2CHCH2*": 2.2}, "most_limiting_step": "None was confirmed. Making CH2CHCH2* → CH2CCH2* + H* ten times faster both ways raises the growth a few cycles later from 0.00077 to 0.0045, the most of 7 tried that pile up no residue, but that gain fades. Over the last 20 of 200 more cycles the mean growth is 0.00016 with that haste, and 0.0001 without. No other step was followed so long."}}, "optB88-vdW": {"outcomes": {"50 to 100 °C": "no growth of NiSi2", "125 to 150 °C": "self-limited growth, off the film's composition; a dose converts or removes nearly all of the main solid within reach, so the amounts may depend on that assumed depth", "175 °C": "self-limited growth, with solid SiC favoured; a dose converts or removes nearly all of the main solid within reach, so the amounts may depend on that assumed depth", "200 °C": "self-limited growth, with solid C favoured; a dose converts or removes nearly all of the main solid within reach, so the amounts may depend on that assumed depth", "225 to 325 °C": "unlimited growth, with solid C favoured; a dose converts or removes nearly all of the main solid within reach, so the amounts may depend on that assumed depth", "350 to 400 °C": "unlimited growth, with solid C favoured", "425 to 650 °C": "unlimited growth, off the film's composition, with solid C favoured"}, "°C": [100, 150, 200, 250, 300, 350, 400], "Ni in a cycle": [0.088, 11, 20, 42, 66, 70, 62], "Si in a cycle": [0.046, 13, 41, 84, 130, 140, 120], "Ni from the precursor alone, with no sink for its carbon": [0.021, 0.019, 0.015, 0.63, 0.3, 73, 410], "Ni from the precursor alone, if its residues can form solids, and its carbon graphite, with no barrier": [0.021, 0.019, 0.015, 0.63, 0.3, 74, 420], "still_changing_in_the_last_cycle": "100 °C", "C left in broken ligands by its first dose": [9.4, 9.5, 3.7, 5.2, 6.7, 2.4, 0.13], "at_100_°C_where_the_cycles_give_no_growth": {"left_on_each_nm2": {"CH2CHCH2*": 4.2, "SiCH2CHCH2*": 3.1, "Ni(CH2CHCH2)*": 0.82, "CH2CHCH*": 0.051}, "most_limiting_step": "Si2H6* → SiH3SiH2* + H*, in the dose and purge of Si2H6. Its barrier on the bare face is 0.60 eV. Made ten times faster both ways, it raises the growth a few cycles later from 0.11 to 12, the most of 14 tried that pile up no residue. Over the last 20 of 200 more cycles the mean growth is 12 with that haste, and 0.15 without."}}, "RPBE": {"outcomes": {"50 to 100 °C": "no growth of NiSi2", "125 to 225 °C": "no growth of NiSi2, with solid C favoured", "250 to 325 °C": "unlimited growth, off the film's composition, with solid C favoured", "350 to 650 °C": "unlimited growth, off the film's composition"}, "°C": [100, 150, 200, 250, 300, 350, 400], "Ni in a cycle": [0, 0, 0.039, 2.2, 12, 140, 1200], "Si in a cycle": [0, 0, 0, 0, 0, 0, 0.016], "Ni from the precursor alone, with no sink for its carbon": [0, 0.023, 0.029, 1.4, 12, 140, 1200], "Ni from the precursor alone, if its residues can form solids, and its carbon graphite, with no barrier": [0, 0.023, 0.029, 1.4, 12, 140, 1200], "still_changing_in_the_last_cycle": "125 to 150 and 200 °C", "earlier_cycles_that_did_grow_where_the_last_doesn't,_if_ten_or_more": {"225 °C": 26}, "C left in broken ligands by its first dose": [9.4, 6.4, 1.7, 4.7, 7.1, 8.9, 0], "at_225_°C_where_the_cycles_give_no_growth": {"left_on_each_nm2": {"Ni*": 8.5, "CH2CHCH*": 2.2, "Ni(CH2CHCH2)*": 0.47}, "Ni in a cycle, as the mean of the last 20 of 200 more": 0.76, "most_limiting_step": "Ni(CH2CHCH2)* → Ni(CH2CCH2)* + H*, in the dose and purge of Si2H6. Its barrier on the bare face is 1.71 eV. Made ten times faster both ways, it raises the growth a few cycles later from 0.0037 to 1.1, the most of 7 tried that pile up no residue. Over the last 20 of 200 more cycles the mean growth is 2.8 with that haste, and 0.76 without."}}, "rev-vdW-DF2, if every adsorbate crowds every other": {"50 to 150 °C": "no growth of NiSi2", "175 to 250 °C": "self-limited growth", "275 to 300 °C": "self-limited growth, off the film's composition, with solid C favoured; a dose converts or removes nearly all of the main solid within reach, so the amounts may depend on that assumed depth", "325 °C": "unlimited growth, with solid C favoured; a dose converts or removes nearly all of the main solid within reach, so the amounts may depend on that assumed depth", "350 to 400 °C": "unlimited growth, off the film's composition, with solid C favoured", "425 to 650 °C": "unlimited growth, off the film's composition"}}, "one_simulated_cycle": {"about": "The mean of the last 26 of the 100 cycles, which swing, of rev-vdW-DF2's simulation at 175 °C, on each nm². Only the largest amounts are given.", "doses": [{"dose": "Ni(CH2CHCH2)2", "gases_given_off_less_taken_up": {"CH3CHCH2(g)": 21, "Ni(CH2CHCH2)2(g)": -20, "CH2CCH2(g)": 17}, "left_after_its_purge": {"CH2CCH2*": 1.7, "CH2CHCH*": 0.16}, "change_in_solids": {"Ni2Si(s)": 11, "NiSi2(s)": -4.7, "NiSi(s)": 1.2, "Ni3Si2(s)": 0.32}}, {"dose": "Si2H6", "gases_given_off_less_taken_up": {"H2(g)": 54, "Si2H6(g)": -19, "CH3CHCH2(g)": 1.9}, "left_after_its_purge": {"Si*": 3.7, "H*": 2.4}, "change_in_solids": {"NiSi2(s)": 23, "Ni2Si(s)": -11, "NiSi(s)": 0.76, "Ni3Si2(s)": -0.32}}]}, "simulated_window_up_to_400_°C": {"rev-vdW-DF2": "150 to 175 °C", "r²SCAN+rVV10": "225 to 250 °C", "optB88-vdW": "none", "RPBE": "none", "agreement": "The functionals disagree on whether there is one.", "rev-vdW-DF2, if every adsorbate crowds every other": "175 to 250 °C", "what the precursor's own deposition leaves of each window if its carbon can also become graphite with no barrier": {"rev-vdW-DF2": "150 to 175 °C", "r²SCAN+rVV10": "225 to 250 °C"}, "caveat": "Within rev-vdW-DF2's window, a long dose of the precursor by itself favours solid C. It might go on decomposing on that solid, which the model can't show, so a real window may end far lower.", "solids_within_a_cycle": "At 175 °C, in most or all of the last cycles, rev-vdW-DF2 favours solid C after Ni(CH2CHCH2)2, by 0.82 eV an atom. The model keeps such atoms on top, for another dose to remove, so a real film may be less pure, or that solid.", "self-limited growth, without the window's other conditions": {"rev-vdW-DF2": "100 to 175 °C", "r²SCAN+rVV10": "75 to 250 °C", "optB88-vdW": "125 to 200 °C", "RPBE": "none"}}}